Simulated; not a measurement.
{"formula": "Cs3In2Cl6", "space_group": "I4/mmm", "property": "relaxed structure and formation energy", "method": {"name": "r²SCAN+rVV10", "program": "dft"}, "notes": ["A learned potential took the relaxation's first steps, and DFT finished it. No distortion of lower symmetry was looked for, except any that an order of spins or orbitals brings, so the crystal may be unstable against one.", "The hull is built from a list of measured and predicted phases of these elements, in the same method. Most of those were relaxed by a learned potential and then loosely by DFT, which in a few left the potential's cell as it was.", "The states at the Fermi level are averaged over about 0.1 eV.", "A label such as Cs1 counts that element's sites, in the structure's order.", "The formation energy is relative to bcc Cs, fcc In and Cl₂ molecules.", "Our list of phases has no other structure of this formula, so none was compared."], "values": {"formation_energy_eV_per_atom": -1.822, "energy_above_hull_meV_per_atom": 64, "cohesive_energy_eV_per_atom": 3.23, "band_gap_eV": 0.0, "states_at_fermi_level_per_eV_per_atom": 0.1, "unenhanced_sommerfeld_coefficient_mJ_per_K2_per_mol_of_atoms": 0.24, "density_g_per_cm3": 3.81, "volume_Å3_per_atom": 33.3, "magnetic_order": "none", "dimensions_of_bonding": 3, "is_polar": false, "nearest_neighbours_Å": {"In–Cl": 2.69, "Cs–Cl": 3.38}, "neighbours": {"Cs1": "8 Cl at 3.41 Å [CsCl₈ cube]", "Cs2": "9 Cl (1 at 3.38, 4 at 3.56 and 4 at 3.91 Å)", "In": "5 Cl (1 at 2.69 and 4 at 2.79 Å) and 1 In at 3.28 Å", "Cl1": "1 In at 2.69 Å and 5 Cs (1 at 3.38 and 4 at 3.91 Å)", "Cl2": "2 In at 2.79 Å (165° apart) and 4 Cs (2 at 3.41 and 2 at 3.56 Å)"}, "lowest_mixture_of_other_formulas": [{"formula": "Cs3InCl6", "space_group": "Pbcm", "share_of_atoms": 0.909, "formation_energy_eV_per_atom": -2.076, "structure_is_by_analogy": true}, {"formula": "In", "share_of_atoms": 0.091}], "energy_above_that_mixture_meV_per_atom": 64}, "structure": {"cell": {"a": 5.533, "c": 23.924}, "sites": [["Cs", "2a", 0, 0, 0], ["Cs", "4e", 0, 0, 0.1775], ["In", "4e", 0, 0, 0.4315], ["Cl", "4e", 0, 0, 0.3189], ["Cl", "8g", 0, 0.5, 0.0836]], "relaxed_in": "r²SCAN+rVV10", "before_relaxation": {"source": "a calculated one from the Alexandria database", "space_group": "I4/mmm", "cell": {"a": 5.687, "c": 24.456}, "sites": [["Cs", "2a", 0, 0, 0], ["Cs", "4e", 0, 0, 0.1773], ["In", "4e", 0, 0, 0.4288], ["Cl", "4e", 0, 0, 0.318], ["Cl", "8g", 0, 0.5, 0.0831]]}}, "notes_on_the_results": {"notes": ["Through its 5 Cl, In shares corners with 4 In (In–Cl–In 165°). That count leaves out Cs.", "The relaxed crystal is itself among the listed phases, one from Alexandria.", "No moments survive from a start with parallel spins."], "on_the_method": {"known_error": "On compounds with a large volume per atom in our tests, it missed measured formation enthalpies by 0.06 eV per atom and volumes by 1.7% on average. Its competing phases and elements may have used any of our builds. Put on one zero, their energies agreed within 0.13 meV per atom in nine of ten, but about one magnetic run in fifty ended in another state."}}, "run_times": {"relaxation_and_ground_state": ["The learned potential PET-MAD, first guess at the structure, which DFT may not use (11 atoms): 13 s on 4 vCPUs (AMD EPYC).", "r²SCAN+rVV10 single point, 4 runs (11 atoms): from 12 s (25 k-points, spin-polarised) to 28 s (64 k-points, spin-polarised, light settings) on 4 vCPUs (Intel Xeon), summing to 85 s.", "r²SCAN+rVV10 relaxation (11 atoms, 100 k-points, 5 steps): 10 s on 16 vCPUs (Intel Xeon).", "r²SCAN+rVV10 single point with band energies (11 atoms, 147 k-points, bands at 65 k-points): 8 s on 16 vCPUs (AMD EPYC).", "Together these used 11 vCPU-minutes."]}}